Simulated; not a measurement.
{"property": "capture of carriers at a defect's level", "host": "α-quartz SiO₂", "formula": "SiO2", "space_group": "P3_221", "defect": "N on a site of O next to N on a site of O", "symbol": "N_O–N_O", "level": "(-1/-2)", "method": "Every value is calculated by DFT, and not measured, in our plane-wave PAW DFT code. Each is under its method's name: the screened hybrid HSE06; DD-r²SCAN, which is r²SCAN with a share of 1/ε∞ = 0.417 of unscreened exact exchange; the middle-range hybrid HISS; or plain r²SCAN, whose gap is too narrow. The cell has 144 sites, on r²SCAN's lattice, with one mean-value k-point and smooth cutoffs centred on 510 eV (HSE06 and HISS) and 540 eV (DD-r²SCAN and r²SCAN). Each charge's start came from a search of many sites, shapes and spins in r²SCAN and HSE06, on an earlier build. HSE06 relaxed those starts. To find two states that a downhill path joins, one charge's structure is then given the other charge and relaxed. Each method relaxed both states at those spins, and followed each along the line through the minima, with closed shells kept unpolarised. Lower electronic states were searched for at both minima's structures, and not at the other points. The points take a looser SCF tolerance than the default, which moved a test's energy by under 0.2 meV. Where the carrier leaves its orbital on the defect, the difference of the two curves is extended as a straight line. Levels have Kumagai and Oba's correction (Phys. Rev. B 89, 195205), and count from that method's own band edges. The ions beyond the cell are added, as a second vibration that a point charge displaces, to the relaxation energies, Huang–Rhys factors, light, barriers and cross-sections. Cross-sections follow Alkauskas, Yan and Van de Walle (Phys. Rev. B 90, 075202), on each method's anharmonic curves. All take HSE06's electron–phonon coupling with the bands within 26 meV of the edge, uncorrected for the cell's charge, and a point charge's Sommerfeld factor at HSE06's harmonic mean mass. That analysis is by our own code. There is no spin–orbit coupling, dispersion term, vibrational entropy or narrowing of the gap by vibrations.", "lab_check": {"result": "This kind missed most of the marks that were set before it was compared with measurements. Only its levels passed. The figures are HSE06's, mostly for Si, Ge and GaN, and no gate oxide or silicon nitride was checked.", "levels": "Passed in HSE06 and DD-r²SCAN, and missed in the other two. 55 of 57 were found, and missed by 0.13 eV on average (10% of the gap), and by up to 0.67. DD-r²SCAN's missed by 0.13, HISS's by 0.18 and r²SCAN's by 0.28. Differences within a host missed by 0.14 eV, which is 90% of their mean size, though those over 0.2 eV had the right sign in 93% of pairs. The only three in oxides (Ga₂O₃ and ZnO) were all about 0.4 eV too shallow (34 to 71% of their depth). HSE06's gaps of GaN and AlN are 8% too narrow, and the other hybrids' 5 to 16% too wide. Oxides' gaps may be further off.", "relaxation_energies": "Missed. 20 were too large by 0.17 eV on average (53% of the measured mean), as an offset and not a factor, and the other hybrids' were larger still. In GaN about 0.07 eV of that comes from how the measured ones are defined. Changes within a host were good to 28%, and those over 0.1 eV had the right sign in 96% of pairs. Ten phonon energies were 37% too low, largely as they leave out the ions beyond the cell.", "light": "Missed. All 16 energies were too low, by 0.45 eV on average (17%; DD-r²SCAN's missed by 12% and HISS's by 11%) and by up to 1.3 in ZnO, though changes over 0.2 eV within a host all had the right sign. Ten widths in GaN were within 11% on average, but their order was unreliable.", "cross_sections": "Missed badly. 30 of 44 got a value. The 16 that release under three times their relaxation energy were off by a median factor of 10, and by up to 10⁵. The other 14 were off by a median factor of about 6,000, and by up to 10¹⁰ or more, nearly all too low, as were all 7 at attractive centres.", "barriers": "Missed. The cross-sections' own had a value for only 11, which missed by 0.02 eV on average, or as much as their size. Of the 16 classical barriers on the curves, 8 were under 0.1 eV, and the rest were 0.12 to 2.3 eV. So a high barrier or a small cross-section here doesn't show that the real capture is slow."}, "known_error": "A random sample, of 69 levels of 25 defects, was repeated in HSE06 in a cell about twice as large, at one k-point. In gaps over 2 eV the levels moved by 0.3% of the gap on average, the relaxation energies by 1.5% of their mean and the barriers by 5% of theirs. In narrower gaps those were 1.3%, 7% and 27%, the last mostly in a few cases. Cross-sections typically moved under twofold, but at worst by over 10⁵ (in Ge). By the later, fuller set of those repeats, about one in nine distances between the minima, and one in seven Huang–Rhys factors, moved by 10% or more. Searching 26 crossings in all coordinates changed their barriers by about 20% of their mean, and lowered 5 by over 0.1 eV. In a small cell, VASP's HSE06 repeated 172 sums of the two relaxation energies to 0.3% of their mean in the wider gaps, and to 0.5% in the narrower. In one more it ended in another electronic state, and was 55% higher. A barrier that rests on an extended curve is rough. Searching 61 defects again, with three times the random moves, found a lower state at 7 of their 183 stable charges (4%).", "definitions": "Q is the mass-weighted distance along the straight line from the higher charge's minimum (x = 0) to the lower's (x = 1). A charge's relaxation energy is its energy at the other's structure above its own minimum. Its phonon energy is from the cell's curvature along Q about that minimum, and its Huang–Rhys factor counts the phonons in its relaxation. A barrier on the curves is the least classical energy at which the two states meet, with the carrier at its band's edge. Tunnelling or a crossing off the line can make a real activation energy far lower, and a repulsive centre's field adds to it. Marcus's is (released − λ)²/4λ, for the mean relaxation energy λ, where the two are within twofold. A capture is inverted if it releases more than the final charge's relaxation energy. Light's energies are vertical ones, between the level and that band's edge. They're given where they lie in the gap and both charges keep the carrier on the defect, and don't show that it glows. A width is at half height, for a Gaussian. It takes one vibration along the line for all those in the cell, and so is narrower than they would give wherever soft and stiff ones both take part. A cross-section is for direct capture by many phonons alone, into one final structure, and is the coefficient over √(3kT/m), with the density-of-states mass. It leaves out capture through excited or hydrogen-like states, other vibrations, Auger capture and light, so a real one can be far larger. The carrier is taken to be in its band, though many oxides trap holes by themselves. A host's atom between the sites, with an empty site beside it, has sometimes just swung aside by about 1 Å, with its bonds whole. A small v is a vacancy.", "notes_with_values_in_HSE06_unless_they_name_another_method": ["Some of these results are doubtful; see the notes after them."], "band_gap_eV": {"HSE06": 7.82, "DD-r²SCAN": 10.58, "HISS": 8.97, "r²SCAN": 6.61}, "level_above_valence_band_eV": {"HSE06": 4.75, "DD-r²SCAN": 6.59, "HISS": 5.5, "r²SCAN": 3.97}, "distance_between_the_minima_u½Å": {"HSE06": 3.68, "DD-r²SCAN": 2.76, "HISS": 2.84, "r²SCAN": 3.61}, "longest_move_of_an_atom_Å": {"HSE06": 0.36, "DD-r²SCAN": 0.18, "HISS": 0.19, "r²SCAN": 0.39}, "part_of_each_relaxation_energy_from_ions_beyond_the_cell_eV": 0.33, "states": [{"charge": -1, "net_spin_μB": 1, "structure_in_HSE06": "One N lies on a 2-fold site of O, with 2 Si at 1.68 to 1.69 Å. One N lies on a 2-fold site of O, with 2 Si at 1.63 Å. Those two atoms are 2.88 Å apart.", "relaxation_energy_eV": {"HSE06": 1.13, "DD-r²SCAN": 1.35, "HISS": 1.31, "r²SCAN": 1.02}, "phonon_energy_meV": {"HSE06": 24, "DD-r²SCAN": 33, "HISS": 32, "r²SCAN": 22}, "Huang_Rhys_factor": {"HSE06": 36.0, "DD-r²SCAN": 34.0, "HISS": 34.0, "r²SCAN": 33.0}}, {"charge": -2, "net_spin_μB": 0, "structure_in_HSE06": "One N lies on a 2-fold site of O, with 2 Si at 1.61 Å. One N lies on a 2-fold site of O, with 2 Si at 1.60 to 1.61 Å. Those two atoms are 3.40 Å apart.", "relaxation_energy_eV": {"HSE06": 1.3, "DD-r²SCAN": 1.4, "HISS": 1.38, "r²SCAN": 1.2}, "phonon_energy_meV": {"HSE06": 24, "DD-r²SCAN": 35, "HISS": 34, "r²SCAN": 23}, "Huang_Rhys_factor": {"HSE06": 43.0, "DD-r²SCAN": 33.0, "HISS": 34.0, "r²SCAN": 40.0}}], "electron_capture": {"reaction": "N_O–N_O(-1) + e⁻ → N_O–N_O(-2)", "centre": "repulsive", "energy_released_eV": {"HSE06": 3.08, "DD-r²SCAN": 3.99, "HISS": 3.48, "r²SCAN": 2.64}, "Marcus's_barrier_eV": {"HSE06": 0.71, "DD-r²SCAN": 1.24, "HISS": 0.84, "r²SCAN": 0.53}, "emitted_light_eV": {"HSE06": 1.77, "DD-r²SCAN": 2.59, "HISS": 2.09, "r²SCAN": 1.44}, "its_width_at_0_K_eV": {"HSE06": 0.61, "DD-r²SCAN": 0.65, "HISS": 0.65, "r²SCAN": 0.6}, "absorbed_light_that_frees_the_carrier_eV": {"HSE06": 4.2, "DD-r²SCAN": 5.34, "HISS": 4.79, "r²SCAN": 3.66}, "doubts_on_the_cross_section": "A point charge overstates the repulsion of so heavy or weakly screened a carrier.", "direct_multiphonon_cross_section_at_300_K_cm²": {"HSE06": 1.1e-24, "DD-r²SCAN": "under 1e-24", "HISS": "under 1e-24", "r²SCAN": 3e-23}, "in_HSE06": {"coupling_eV_per_u½Å": 0.012, "coupling_taken_at": "N_O–N_O(-2)", "Sommerfeld_factor_at_300_K": 3.5e-05, "coefficient_at_300_K_cm³_per_s": 1.8e-17, "cross_section_cm²": {"150 K": "under 1e-24", "450 K": 2.8e-23}}}, "hole_capture": {"reaction": "N_O–N_O(-2) + h⁺ → N_O–N_O(-1)", "centre": "attractive", "energy_released_eV": {"HSE06": 4.75, "DD-r²SCAN": 6.59, "HISS": 5.5, "r²SCAN": 3.97}, "barrier_rests_on_an_extended_curve_in": "HSE06, DD-r²SCAN, HISS and r²SCAN", "barrier_on_the_curves_eV": {"HSE06": "over 2.5", "DD-r²SCAN": "over 2.5", "HISS": "over 2.5", "r²SCAN": "over 2.5"}, "Marcus's_barrier_eV": {"HSE06": "over 2.5", "DD-r²SCAN": "over 2.5", "HISS": "over 2.5", "r²SCAN": 1.84}, "emitted_light_eV": {"HSE06": 3.62, "DD-r²SCAN": 5.24, "HISS": 4.18, "r²SCAN": 2.95}, "its_width_at_0_K_eV": {"HSE06": 0.55, "DD-r²SCAN": 0.64, "HISS": 0.61, "r²SCAN": 0.54}, "absorbed_light_that_frees_the_carrier_eV": {"HSE06": 6.05, "DD-r²SCAN": 7.99, "HISS": 6.88, "r²SCAN": 5.16}, "doubts_on_the_cross_section": "In HSE06 the capture releases over three times its relaxation energy, where one vibration gives far too little, and other routes usually take over. An attractive centre often captures much faster through its hydrogen-like states.", "direct_multiphonon_cross_section_at_300_K_cm²": {"HSE06": "under 1e-24", "DD-r²SCAN": "under 1e-24", "HISS": "under 1e-24", "r²SCAN": "under 1e-24"}, "in_HSE06": {"coupling_eV_per_u½Å": 0.016, "coupling_taken_at": "N_O–N_O(-1)", "Sommerfeld_factor_at_300_K": 130.0}}, "agreement_between_methods": {"the_level_lies": {"in the gap's upper half": "HSE06, DD-r²SCAN, HISS and r²SCAN"}, "the_lower_barrier_on_the_curves_is": {"the electron's": "HSE06, DD-r²SCAN, HISS and r²SCAN"}, "the_electron's_capture_is": {"inverted": "HSE06, DD-r²SCAN, HISS and r²SCAN"}, "the_hole's_capture_is": {"inverted": "HSE06, DD-r²SCAN, HISS and r²SCAN"}, "range_of_λ_among_the_hybrids_as_percent_of_its_mean": 12}, "atoms_in_HSE06": {"orbital_that_takes_the_carrier": "By Löwdin's projections at x = 0.5 and one k-point, which can make like atoms differ, it has 63% on N1 (mostly p) and 20% on N2 (mostly p), and 0% on the half of the atoms that is furthest from the defect.", "bonds_and_near_distances_that_change_most_Å_from_-1_to_-2": ["N1–N2 2.88 → 3.40", "Si4–N1 1.688 → 1.615", "Si3–N1 1.683 → 1.610", "O3–Si4 1.627 → 1.664", "Si2–N2 1.634 → 1.599", "Si3–O1 1.622 → 1.655", "O5–Si3 1.613 → 1.645"], "columns": "atom | place at x = 0, in Å from the defect's middle | move to x = 1, in Å | moments at x = 0 and 1, in μB | Bader charges likewise", "nearest_atoms": ["N1 | 1.25 0.53 -0.47 | 0.29 0.17 -0.11 | 0.65 0.00 | -1.74 -2.33", "N2 | -1.25 -0.53 0.47 | -0.12 -0.09 0.09 | 0.16 0.00 | -2.20 -2.34", "Si1 | -0.41 -1.10 1.75 | 0.02 0.00 -0.01 | 0.01 0.00 | 3.30 3.29", "Si2 | -2.78 -0.77 -0.04 | -0.07 -0.07 0.04 | 0.02 0.00 | 3.30 3.29", "Si3 | 0.41 1.17 -1.78 | 0.16 0.01 0.01 | 0.05 0.00 | 3.31 3.29", "Si4 | 1.95 -0.91 0.07 | 0.04 0.17 -0.06 | 0.05 0.00 | 3.31 3.29", "O1 | -0.53 2.38 -1.27 | 0.09 0.02 -0.04 | 0.00 0.00 | -1.68 -1.68", "O2 | 1.49 1.77 -2.86 | -0.09 0.03 -0.22 | 0.02 0.00 | -1.67 -1.68", "O3 | 2.04 -2.01 -1.14 | -0.04 0.03 0.03 | 0.00 0.00 | -1.68 -1.68", "O4 | -1.00 -2.47 2.44 | 0.18 -0.05 0.06 | 0.00 0.00 | -1.68 -1.68", "O5 | -0.51 0.14 -2.61 | 0.09 -0.03 0.09 | 0.00 0.00 | -1.68 -1.68"]}, "curves_in_HSE06": {"columns": "x | Q in u½Å | the cell's energy in eV above its own minimum, of N_O–N_O(-1) | of N_O–N_O(-2). Brackets mark a point that the curve leaves out, as one charge's electrons are changing their state there or before it, and a dash one that wasn't obtained.", "points": ["-1.52 | -5.60 | 2.633 | 6.945", "-1.16 | -4.25 | 1.425 | 4.890", "-0.78 | -2.89 | 0.620 | 3.237", "-0.40 | -1.48 | 0.155 | 1.944", "0.00 | 0.00 | 0.000 | 0.969", "0.25 | 0.92 | 0.055 | 0.541", "0.50 | 1.84 | 0.213 | 0.239", "0.75 | 2.76 | 0.463 | 0.060", "1.00 | 3.68 | 0.793 | 0.000", "1.38 | 5.09 | (1.401) | 0.140", "1.79 | 6.60 | – | 0.602", "2.21 | 8.12 | – | 1.404", "2.64 | 9.70 | – | 2.606"]}, "host_crystal": {"primitive_cell_Å": ["4.9192 0.0000 0.0000", "-2.4596 4.2602 0.0000", "0.0000 0.0000 5.4160"], "supercell_matrix": [[-2, 1, 0], [-2, -3, 0], [2, 1, 2]], "nearest_image_Å": 13, "means_over_directions_in_r²SCAN": {"optical_permittivity": 2.4, "static_permittivity": 4.5, "mean_longitudinal_optical_phonon_meV": 124}, "masses_of_one_band_and_valley_in_HSE06": {"electron": {"density_of_states": 0.49, "harmonic_mean": 0.49}, "hole": {"density_of_states": 4.2, "harmonic_mean": 3.0}}}, "notes_on_the_results": {"notes_with_values_in_HSE06_unless_they_name_another_method": ["This N_O–N_O(-1) lies 0.12 eV above the lowest that was found at that charge, and so is metastable. The level between the two charges' lowest states is at 4.87 eV from the valence band's edge.", "In the search for starts this pair at -2 lay above its separated parts at every Fermi level, so there it isn't bound, and would last only while they can't move.", "A level that involves a strongly relaxed state can depend on the cell. "]}, "run_times": ["HSE06 relaxation and search for lower electronic states in our DFT code, 4 runs (144 atoms): 18 to 31 s each on one H100.", "HSE06 in our DFT code: both charges' relaxations, the points of both curves, and the searches for lower electronic states (144 atoms): 120 s on one H100.", "HSE06 relaxation of the perfect supercell, and band edges in the primitive cell, in our DFT code (144 atoms): 15 s on one H200.", "HSE06 electron–phonon couplings with the band edges in our DFT code (144 atoms): 111 s on one H100.", "DD-r²SCAN in our DFT code: both charges' relaxations, the points of both curves, and the searches for lower electronic states (144 atoms): 241 s on one H100.", "DD-r²SCAN relaxation of the perfect supercell, and band edges in the primitive cell, in our DFT code (144 atoms): 14 s on one H200.", "HISS in our DFT code: both charges' relaxations, the points of both curves, and the searches for lower electronic states (144 atoms): 183 s on one H100.", "HISS relaxation of the perfect supercell, and band edges in the primitive cell, in our DFT code (144 atoms): 24 s on one H200.", "r²SCAN in our DFT code: both charges' relaxations, the points of both curves, and the searches for lower electronic states (144 atoms): 593 s on 32 vCPUs (AMD EPYC 9755).", "r²SCAN relaxation of the perfect supercell, and band edges in the primitive cell, in our DFT code (144 atoms): 10 s on 32 vCPUs (AMD EPYC)."]}